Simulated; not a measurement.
{"formula": "SiC", "space_group": "R3m", "property": "point defect", "of": {"defect": "B on C's site", "site": ["C", "3a", 0, 0, 0.05]}, "method": {"name": "HSE06 supercell at one k-point, with the atoms held where r²SCAN left them after a search in PBEsol, and corrected for its size", "program": "VASP 6.6.1, with our DFT code for the band gap and the permittivities, and pydefect 0.10.1 for the correction", "known_error": "Only two deep acceptors' levels were checked, which were 0.06 and 0.13 eV deeper than measured."}, "notes": ["Only the nearest neighbours are listed, so longer bonds may be left out.", "The remaining notes are on the crystal's structure and ground state.", "The gap in r²SCAN is typically 20 to 30% too narrow, by our tests."], "caution": "Some of these results are doubtful; see the notes after them.", "structure": {"cell": {"a": 3.078, "c": 37.775}, "sites": [["Si", "3a", 0, 0, 0], ["Si", "3a", 0, 0, 0.1334], ["Si", "3a", 0, 0, 0.2668], ["Si", "3a", 0, 0, 0.5334], ["Si", "3a", 0, 0, 0.7334], ["C", "3a", 0, 0, 0.05], ["C", "3a", 0, 0, 0.1833], ["C", "3a", 0, 0, 0.3167], ["C", "3a", 0, 0, 0.5835], ["C", "3a", 0, 0, 0.7835]], "relaxed_in": "r²SCAN", "starting_structure": "a calculated one from the Materials Project"}, "values": {"host_band_gap_eV": 2.85, "stable_charges": [0, -1], "transition_levels": [{"charges": "0/-1", "above_valence_band_eV": 0.69, "below_conduction_band_eV": 2.16}]}, "measured": ["Measured on SiC (15R, R3m): defect level above the valence band 0.7 eV (for B, acceptor, cubic site, photoluminescence).", "Measured on SiC (15R, R3m): defect level above the valence band 0.666 eV (for B, acceptor).", "Measured on SiC (15R, R3m): defect level above the valence band 700 meV (for B, acceptor, cubic-like site, photoluminescence).", "Measured on SiC (15R, R3m): defect level above the valence band 0.39 eV (for B, acceptor, shallow level).", "Measured on SiC (15R, R3m): defect level above the valence band 0.39 eV (for B, acceptor, shallow boron level)."], "ground_state": {"method": "r²SCAN", "program": "our DFT code", "energy_above_hull_meV_per_atom": 0, "magnetic_order": "none"}, "notes_on_the_results": {"notes": ["Charges from +1 to −1 were calculated, in a supercell of 120 atoms whose images lie 10.7 Å apart. There, at one mean-value k-point, away from Γ, VASP relaxed nine defect structures with PBEsol, and then, with r²SCAN, the best at each charge that the defect held. A relaxation stops, often at its first step in the second functional, once it is predicted to gain under 4 meV more in the first or 8 meV in the second, and that gain is counted. One that runs out of steps may have up to 50 meV left. The size correction (after Kumagai and Oba) uses a static permittivity of 9.8 to 10.3 by axis. Of three sites it is on the one that is lowest at a charge of −1, by 0.08 and 0.10 eV in PBEsol. Its other charges were started only there, and on another site its levels may differ. Of the five sites that C has, only three were calculated.", "VASP then ran HSE06 on four of the defect's structures and on the perfect cell, with the atoms held. Those are the states that were stable in r²SCAN or might become so, and the hybrid hasn't tested any other charge. The valence-band top is the perfect cell's highest level, moved by r²SCAN's step from its k-point to the true top, and the gap of 2.9 eV is HSE06's by our DFT code.", "As the Fermi level rises through the gap, the defect's charge goes from 0 to −1. (0/−1) lies 0.69 eV above the valence-band top and 2.16 eV below the conduction-band bottom. No positive state was found to be stable in the gap (though the crossing (+1/0) lies only 0.01 eV inside the valence band).", "Counting from the valence-band top, the study from r²SCAN's energies, in the same gap, has (0/−1) at 0.92 eV.", "At a charge of −1, it has 4 Si at 1.91 Å, where C had 4 Si at 1.89 Å. At a charge of 0, with one unpaired electron, it has 4 Si at 1.92 to 1.98 Å, where C had 4 Si at 1.89 Å.", "HSE06 often makes so wide a gap too narrow, by a few tenths of an eV or, in the widest, by over 2 eV, so levels may lie further from one edge or both than is given, and one just inside the true gap may be missed.", "The remaining notes are on the crystal's structure and ground state.", "Another structure of this formula is level with the crystal within the error of its estimate. The estimate rests on a stored DFT result in VASP's r²SCAN, shifted by a fit to the scale of our DFT code's r²SCAN. Only the shift depends on a structure that a learned potential relaxed."]}, "run_times": {"this_property": ["Our DFT code, r²SCAN single point (10 atoms, 121 k-points): 5 s on 4 vCPUs (AMD EPYC).", "Our DFT code, HSE06 single point with band energies (10 atoms, 121 k-points, bands at 2 k-points): 2.6 min on 16 vCPUs (AMD EPYC).", "Our DFT code, r²SCAN single point with band energies (10 atoms, 200 k-points, bands at 4 k-points): 7 s on 4 vCPUs (AMD EPYC).", "Our DFT code, r²SCAN DFPT Γ-point phonons, permittivity and Born charges with their ground state (10 atoms, 121 k-points, 256-point k-mesh for the density and further k-points of its own for the field's response): 18 s on 16 vCPUs (AMD EPYC).", "pydefect, finite-size charge corrections, 16 runs: 2 to 5 s each on 4 vCPUs, summing to 40 s.", "Its runs, timed or not, include those on the perfect crystal, and the semilocal search for the defect's structures."]}}